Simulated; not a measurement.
{"material": "amorphous Si₈₂P₁₈ oxide", "family": "silicate glasses and oxynitrides", "design": {"base": "Si", "second": "P", "second_percent": 18, "third": null, "third_percent": 0, "fourth": null, "fourth_percent": 0, "nitrogen": 0}, "nominal_atomic_percent": {"O": 67.64, "P": 5.83, "Si": 26.54}, "method": "One cell of this glass, which learned potentials quenched from the melt and DFT then relaxed. One cell's values scatter about the glass's. Springs kept the hot anions from pairing. So fast a quench leaves more disorder than a real glass has, and the composition may really crystallise or unmix. VASP then calculated the cells in r²SCAN+rVV10 at one k-point, without spin. A learned potential proposes how the ions follow a strain or a field, and directions in which it slides are pinned. That can leave one cell's modulus a fifth too high. The moduli are Voigt's averages, an upper bound. Neighbours are counted within 1.32 times the cation's usual distance to its three nearest anions, and their means are over the cations. The mean bond length averages each kind of bond's median. The formation energy is from the elements' crystals and molecules, with no correction. The electrons' responses are plain r²SCAN's. The spectrum is of independent electrons on a finer mesh, with the empty bands raised by HSE06's shift. Tauc's line is fitted where α is 30,000 to 200,000 per cm, and no gap is given where it ends well below the cells' lowest transitions. The index is at 633 nm, from ε∞ in a finite field, with that spectrum's dispersion.", "check_against_measurements": {"summary": "Against measurements on dense films and bulk glasses of oxides and oxynitrides, this method's mean error, and its root-mean-square error in a change, were: density 1% low and 5% (45 cases); Young's modulus 18% low and 21% (29 cases); index 1% high and 3% (34 cases); dielectric constant κ 3% low and 37% (76 cases); Tauc gap 13% low and 23% (31 cases, and 1 with no value). Over amorphous materials of all sorts, they were 1% high and 2% for 50 bond lengths, and 1% high and 13% for 53 coordination numbers. No formation energy or thermal conductivity was compared.", "properties": {"density": {"bar": "met", "least_change_taken_as_resolved": "12%"}, "Young's modulus": {"bar": "missed, with an error in a change of 21% (23% among films), against a bar of 11% and 64% for predicting no change", "least_change_taken_as_resolved": "26%"}, "refractive index": {"bar": "missed, with an error in a change of 4.1% among films, against a bar of 3.5% and 19% for predicting no change", "least_change_taken_as_resolved": "7%"}, "dielectric constant κ": {"bar": "missed, with an error in a change of 37% (45% among films), against a bar of 15% and 90% for predicting no change", "least_change_taken_as_resolved": "57%"}, "Tauc gap": {"bar": "missed, with an error in a change of 23%, against a bar of 9% and 39% for predicting no change", "least_change_taken_as_resolved": "26%"}, "mean bond length": {"bar": "missed, with an error in a change of 2.7% among films, against a bar of 2% and 22% for predicting no change", "least_change_taken_as_resolved": "4%"}, "mean coordination number": {"bar": "missed, with an error in a change of 13% (15% among films), against a bar of 10% and 69% for predicting no change", "least_change_taken_as_resolved": "17%"}}}, "atoms_in_the_cell": {"O": 69, "P": 6, "Si": 27}, "density_g_per_cm3": 2.305, "youngs_modulus_gpa": 60.722, "mean_coordination": 4.03, "mean_bond_length_angstrom": 1.61, "formation_energy_ev_per_atom": -2.814, "bulk_modulus_gpa": 32.342, "shear_modulus_gpa": 25.576, "failures": [], "structure_from_the_learned_potential": {"cubic_cell_side_angstrom": 11.385, "positions_angstrom": {"O": [[4.744, 11.283, 1.46], [5.24, 3.889, 10.297], [2.764, 6.119, 7.246], [6.691, 9.908, 7.038], [5.838, 8.333, 3.5], [9.925, 0.545, 5.156], [5.532, 8.392, 0.469], [1.908, 3.755, 8.278], [0.532, 2.656, 6.607], [5.11, 7.696, 6.934], [1.83, 1.252, 11.041], [4.817, 5.861, 8.706], [6.873, 4.368, 3.304], [2.993, 2.057, 6.187], [7.301, 7.687, 5.63], [11.08, 0.019, 0.408], [3.061, 1.06, 3.132], [4.99, 10.134, 5.198], [8.091, 9.528, 4.005], [10.013, 9.569, 2.302], [10.689, 5.931, 2.436], [5.842, 5.972, 1.394], [9.129, 4.954, 7.227], [3.577, 1.425, 8.744], [2.573, 3.48, 2.342], [1.36, 2.435, 4.31], [9.22, 5.079, 4.388], [8.302, 2.516, 7.391], [3.348, 8.241, 8.675], [1.772, 5.885, 9.699], [10.844, 3.258, 8.898], [3.644, 7.648, 4.634], [7.925, 8.316, 10.759], [8.129, 7.026, 3.142], [9.487, 6.561, 9.31], [1.188, 1.361, 8.642], [7.214, 4.267, 5.908], [5.623, 1.661, 11.154], [5.237, 3.482, 1.414], [3.505, 9.813, 3.214], [4.435, 5.233, 3.484], [1.898, 10.501, 9.129], [3.781, 6.549, 11.137], [1.856, 6.008, 3.454], [0.185, 5.599, 7.642], [0.739, 8.402, 8.293], [1.36, 6.124, 0.837], [7.45, 3.424, 0.124], [2.012, 10.858, 1.376], [1.795, 8.297, 10.725], [0.894, 1.598, 1.993], [10.348, 7.683, 4.233], [0.239, 9.992, 4.298], [7.026, 4.516, 8.391], [0.788, 8.139, 2.433], [3.776, 11.2, 10.479], [6.313, 10.56, 10.75], [7.379, 7.733, 8.291], [10.775, 10.108, 6.798], [8.498, 2.578, 4.335], [4.828, 3.37, 7.653], [7.196, 0.426, 5.223], [8.563, 0.406, 2.942], [3.705, 7.334, 2.118], [1.158, 0.399, 5.768], [7.546, 9.811, 1.467], [5.211, 0.82, 6.793], [9.598, 9.152, 8.928], [10.052, 7.51, 6.997]], "P": [[1.541, 1.875, 5.754], [7.957, 3.925, 7.277], [0.677, 2.745, 8.308], [2.061, 2.232, 2.85], [1.003, 0.527, 0.754], [6.027, 3.134, 0.072]], "Si": [[4.76, 7.072, 0.918], [10.664, 8.825, 7.745], [2.179, 6.734, 10.99], [5.59, 4.748, 2.426], [1.66, 5.389, 8.196], [8.593, 7.942, 9.353], [3.401, 6.498, 3.482], [11.125, 10.935, 5.494], [6.053, 11.035, 6.055], [7.338, 8.105, 4.07], [8.572, 10.219, 2.604], [4.497, 8.975, 4.174], [4.004, 6.995, 7.877], [8.512, 0.987, 4.462], [2.509, 0.548, 9.629], [4.199, 1.91, 7.384], [5.109, 0.13, 11.262], [5.447, 4.391, 8.765], [11.041, 8.856, 3.316], [0.823, 6.513, 2.289], [3.374, 11.061, 2.254], [9.593, 6.401, 3.548], [1.967, 8.911, 9.227], [6.625, 8.276, 6.989], [7.948, 4.072, 4.452], [6.858, 9.247, 0.14], [10.065, 6.107, 7.843]]}}, "structure_relaxed_by_dft": {"cubic_cell_side_angstrom": 11.385, "positions_angstrom": {"O": [[4.755, 11.299, 1.455], [5.241, 3.891, 10.288], [2.755, 6.115, 7.225], [6.693, 9.907, 7.042], [5.848, 8.328, 3.509], [9.943, 0.551, 5.169], [5.525, 8.411, 0.495], [1.89, 3.754, 8.277], [0.529, 2.654, 6.602], [5.109, 7.699, 6.926], [1.81, 1.248, 11.038], [4.798, 5.862, 8.696], [6.873, 4.344, 3.294], [2.987, 2.062, 6.174], [7.313, 7.683, 5.638], [11.093, 11.365, 0.422], [3.06, 1.058, 3.137], [4.999, 10.138, 5.196], [8.109, 9.526, 4.015], [10.015, 9.55, 2.3], [10.695, 5.933, 2.425], [5.849, 5.978, 1.402], [9.115, 4.958, 7.223], [3.561, 1.424, 8.725], [2.573, 3.473, 2.35], [1.351, 2.416, 4.305], [9.219, 5.083, 4.384], [8.282, 2.526, 7.378], [3.328, 8.244, 8.652], [1.785, 5.89, 9.689], [10.823, 3.251, 8.88], [3.648, 7.647, 4.643], [7.913, 8.313, 10.777], [8.135, 7.028, 3.138], [9.477, 6.56, 9.315], [1.176, 1.369, 8.641], [7.21, 4.28, 5.898], [5.632, 1.675, 11.144], [5.221, 3.489, 1.398], [3.522, 9.808, 3.208], [4.442, 5.229, 3.489], [1.889, 10.502, 9.134], [3.799, 6.553, 11.131], [1.857, 6.0, 3.465], [0.173, 5.601, 7.646], [0.715, 8.39, 8.326], [1.38, 6.112, 0.836], [7.437, 3.45, 0.14], [2.03, 10.863, 1.371], [1.812, 8.296, 10.737], [0.902, 1.586, 1.989], [10.357, 7.677, 4.234], [0.246, 9.993, 4.294], [7.014, 4.522, 8.373], [0.807, 8.131, 2.438], [3.776, 11.219, 10.473], [6.315, 10.565, 10.749], [7.363, 7.729, 8.306], [10.793, 10.096, 6.8], [8.512, 2.579, 4.344], [4.815, 3.377, 7.64], [7.208, 0.427, 5.225], [8.587, 0.405, 2.953], [3.704, 7.326, 2.126], [1.167, 0.397, 5.776], [7.539, 9.822, 1.484], [5.211, 0.83, 6.778], [9.574, 9.152, 8.926], [10.039, 7.511, 6.993]], "P": [[1.537, 1.874, 5.75], [7.946, 3.934, 7.265], [0.661, 2.746, 8.302], [2.058, 2.224, 2.849], [1.004, 0.513, 0.758], [6.021, 3.144, 0.066]], "Si": [[4.764, 7.078, 0.924], [10.653, 8.823, 7.756], [2.194, 6.729, 10.989], [5.591, 4.743, 2.421], [1.653, 5.392, 8.187], [8.578, 7.94, 9.367], [3.403, 6.493, 3.494], [11.136, 10.927, 5.5], [6.062, 11.039, 6.057], [7.351, 8.103, 4.077], [8.584, 10.218, 2.609], [4.506, 8.973, 4.178], [3.994, 6.999, 7.858], [8.53, 0.988, 4.474], [2.494, 0.555, 9.625], [4.194, 1.914, 7.372], [5.114, 0.145, 11.253], [5.436, 4.396, 8.755], [11.053, 8.85, 3.313], [0.836, 6.503, 2.287], [3.388, 11.061, 2.254], [9.6, 6.399, 3.538], [1.957, 8.911, 9.236], [6.627, 8.273, 6.992], [7.952, 4.07, 4.444], [6.854, 9.258, 0.155], [10.051, 6.107, 7.844]]}}, "run_times": ["melt and quench on the learned potential PET-MAD-S 1.6, 6 runs (102 atoms): 7,187 to 7,778 s each on 4 vCPUs (AMD EPYC).", "r²SCAN+rVV10 relaxation in VASP, 6 runs (102 atoms): 231 to 1,124 s each on 16 vCPUs (AMD EPYC, Intel Xeon).", "r²SCAN response to a field in VASP, 4 runs (102 atoms): 877 to 1,546 s each on 16 vCPUs (AMD EPYC, Intel Xeon).", "r²SCAN+rVV10 force constants in VASP, 4 runs (102 atoms): 403 to 863 s each on 16 vCPUs (AMD EPYC, Intel Xeon).", "r²SCAN+rVV10 elastic constants in VASP, 6 runs (102 atoms): 722 to 1,436 s each on 16 vCPUs (AMD EPYC, Intel Xeon).", "HSE06 levels in VASP, 4 runs (102 atoms): 115 to 156 s each on 16 vCPUs (AMD EPYC, Intel Xeon).", "r²SCAN optical spectrum in VASP, 4 runs (102 atoms): 301 to 840 s each on 16 vCPUs (AMD EPYC, Intel Xeon).", "r²SCAN response to a field in VASP (again, by damped steps, as the Born charges had missed their sum rule), 2 runs (102 atoms): 1,224 to 1,338 s each on 16 vCPUs (Intel Xeon)."]}